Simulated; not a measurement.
{"formula": "CaAgO2", "space_group": "Cmmm", "property": "electric field gradients and quadrupole couplings", "method": {"name": "r²SCAN", "program": "dft", "known_error": "In our tests on 74 crystals, 83 quadrupole couplings of various elements lay typically 10% from the measured ones, and within 25% four times in five, though small ones can be far off."}, "notes": ["The gradients are for atoms at rest. Vzz is the tensor's principal value of largest size. A coupling is the size of eQVzz/h, for the isotope's tabulated quadrupole moment Q (Stone, IAEA, INDC(NDS)-0833, 2021). A site's number counts its element's sites in the structure's order."], "caution": "Some of these results are doubtful; see the notes after them.", "structure": {"cell": {"a": 6.707, "b": 9.529, "c": 3.302}, "sites": [["Ag", "2a", 0, 0, 0], ["Ag", "2b", 0.5, 0, 0], ["Ca", "4f", 0.25, 0.25, 0.5], ["O", "4h", 0.2082, 0, 0.5], ["O", "4i", 0, 0.2771, 0]], "relaxed_in": "r²SCAN", "starting_structure": "a calculated one from the Materials Project"}, "values": {"sites": {"Ag1": {"Vzz_1e21_V_per_m2": 4.32, "asymmetry": 0.14}, "Ag2": {"Vzz_1e21_V_per_m2": -7.29, "asymmetry": 0.11}, "Ca": {"Vzz_1e21_V_per_m2": 1.14, "asymmetry": 0.91, "isotope": "43Ca", "quadrupole_coupling_size_MHz": 1.12, "highest_NQR_line_MHz": 0.219}, "O1": {"Vzz_1e21_V_per_m2": -11.8, "asymmetry": 0.35, "Vzz_axis": "along b (towards a neighbouring Ca)", "isotope": "17O", "quadrupole_coupling_size_MHz": 7.28, "highest_NQR_line_MHz": 2.13}, "O2": {"Vzz_1e21_V_per_m2": 10.2, "asymmetry": 0.05, "Vzz_axis": "along b (towards a neighbouring Ag)", "isotope": "17O", "quadrupole_coupling_size_MHz": 6.32, "highest_NQR_line_MHz": 1.89}}}, "ground_state": {"method": "r²SCAN", "program": "dft", "energy_above_hull_meV_per_atom": 20, "magnetic_order": "none"}, "notes_on_the_results": {"notes": ["By Löwdin's projections, O1's p orbital along the axis of Vzz holds 1.82 electrons, and the two across it 1.57 each on average; O2's p orbital along the axis of Vzz holds 1.54 electrons, and the two across it 1.76 each on average. These counts move charge from anions to cations, so they compare only between sites with like neighbours, and to about 0.03 electron. In our tests such counts followed large changes of a gradient, but not always those of about 10%.", "At Ag1, Ag2 and Ca, a coarser mesh of k-points may change the gradient by up to a quarter, or by 0.04 × 10²¹ V/m² where it is small.", "Where the asymmetry is near 1, Vzz's sign and axis say little.", "The remaining notes are on the crystal's structure and ground state.", "The crystal lies 20 meV per atom above another structure of this formula, one built by analogy with a form of SrAgO₂, in space group C2/m.", "By the formula's charges, there are holes on its Ag or its anions, which r²SCAN may spread too far. So the real crystal may have moments or a gap, as most other salts with such holes do in our calculations."]}, "run_times": {"this_property": ["r²SCAN single point with electric field gradients, 2 runs (8 atoms): 10 s (1,920 k-points) and 18 s (3,672 k-points) on 16 vCPUs (AMD EPYC).", "r²SCAN single point (8 atoms, 864 k-points): 25 s on 4 vCPUs (AMD EPYC).", "Together these used 9.1 vCPU-minutes."]}}